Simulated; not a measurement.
{"formula": "Sc2N", "space_group": "R-3m", "property": "electric field gradients and quadrupole couplings", "method": {"name": "r²SCAN", "program": "dft", "known_error": "These runs use the DFT code's usual PAW data, as the ground state did."}, "notes": ["The gradients are for atoms at rest. Vzz is the tensor's principal value of largest size. A coupling is the size of eQVzz/h, for the isotope's tabulated quadrupole moment Q (Stone, IAEA, INDC(NDS)-0833, 2021). A site's number counts its element's sites in the structure's order.", "The gradients are those of the magnetic state, whose order, uneven filling of the orbitals or slight distortion can give a site a gradient or an asymmetry that the structure's symmetry forbids. Where it makes a site's atoms differ, the largest is given. An NQR line leaves out the hyperfine field of that order, which would split it."], "caution": "Some of these results are doubtful; see the notes after them.", "values": {"sites": {"Sc1": {"Vzz_1e21_V_per_m2": -0.11, "asymmetry": 0.0, "Vzz_axis": "along c", "isotope": "45Sc", "quadrupole_coupling_size_MHz": 0.572, "highest_NQR_line_MHz": 0.122}, "Sc2": {"Vzz_1e21_V_per_m2": -0.53, "asymmetry": 0.0, "Vzz_axis": "along c", "isotope": "45Sc", "quadrupole_coupling_size_MHz": 2.84, "highest_NQR_line_MHz": 0.608}, "N1": {"Vzz_1e21_V_per_m2": 0.67, "asymmetry": 0.0, "isotope": "14N", "quadrupole_coupling_size_MHz": 0.333, "highest_NQR_line_MHz": 0.25}, "N2": {"Vzz_1e21_V_per_m2": 0.26, "asymmetry": 0.0, "isotope": "14N", "quadrupole_coupling_size_MHz": 0.128, "highest_NQR_line_MHz": 0.096}}}, "structure": {"cell": {"a": 3.22, "c": 32.254}, "sites": [["Sc", "6c", 0, 0, 0.1287], ["Sc", "6c", 0, 0, 0.2956], ["N", "3a", 0, 0, 0], ["N", "3b", 0, 0, 0.5]], "relaxed_in": "r²SCAN", "starting_structure": "a calculated one from the Alexandria database"}, "ground_state": {"method": "r²SCAN", "program": "dft", "energy_above_hull_meV_per_atom": 53, "magnetic_order": "ferrimagnetic", "kind_of_order_is_decided_in_this_method": false}, "notes_on_the_results": {"notes": ["At N1 and N2, a coarser mesh of k-points may change the gradient by up to a quarter, or by 0.04 × 10²¹ V/m² where it is small.", "The remaining notes are on the crystal's structure and ground state.", "DFT often gives a metal weak moments that the real one lacks, so this one's may not be real."]}, "run_times": {"this_property": ["r²SCAN single point with electric field gradients (6 atoms, 5,292 k-points, spin-polarised): 10 min on 4 vCPUs (Intel Xeon).", "r²SCAN single point with electric field gradients on a coarser k-mesh as a check (6 atoms, 2,000 k-points, spin-polarised): 2.5 min on 4 vCPUs (Intel Xeon).", "Together these used 51 vCPU-minutes."]}}